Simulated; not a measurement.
{"formula": "AlTi3N4", "space_group": "Pm-3m", "property": "barrier to an atom's migration", "of": {"atom": "N", "mechanism": "vacancy", "path": "the easiest"}, "method": {"name": "r²SCAN in a supercell, on paths from nudged elastic bands in the learned potential PET-MAD", "program": "The DFT code, with UPET 0.3.1 and ASE 3.30 for the paths"}, "notes": ["The barrier is the least energy, above the lowest form of one isolated vacancy, at which the hops that were found join into an endless path. The energy to make the vacancy, its binding to other defects, and zero-point motion are left out.", "The supercell has 64 atoms and repeats every 8.4 Å, with the crystal's lattice held. The vacancy is neutral, since the crystal is a metal.", "The potential's own values come from structures that the learned potential PET-MAD relaxed and DFT didn't. The potential was trained on r²SCAN.", "An element's sites are numbered in the order in which the structure lists them.", "Fixed settings of the search for hops, unless a run says otherwise: BFGS relaxes the defect's forms to 0.015 eV/Å or for 150 steps, whichever comes first. A band starts with 5 to 9 images between its ends, and has springs of 1 eV/Å² and the improved tangent. FIRE moves it to 0.3 eV/Å or for 25 steps, and then, with its top image climbing and looser limits for the others, to 0.04 eV/Å or for 80 steps. A band that passes a resting place is split there. A top image that hasn't settled is then moved on its own, by BFGS. A hop is given up if its ends relax to other places, if over 0.12 eV/Å is left on its top image, or if an atom jumps over 2.2 Å between images. In a larger cell BFGS relaxes each form and saddle to 0.01 eV/Å or for 110 steps, with a saddle kept from moving along its band. Any band still running 120 minutes into the search is stopped, and so is any relaxation at 180 minutes.", "Fixed settings of DFT's correction of a hop: it takes up to 10 quasi-Newton steps, which start from the potential's force constants and move no atom over 0.2 Å. They end once the next is predicted to change the energy by under 0.02 eV, or 0.06 after the last that is allowed, and that change is added. A saddle whose first forces reach 0.15 eV/Å (rms) is also tested by a step off it, if any step is left."], "caution": "Some of these results are doubtful; see the notes after them.", "structure": {"cell": {"a": 4.201}, "sites": [["Al", "1a", 0, 0, 0], ["Ti", "3c", 0, 0.5, 0.5], ["N", "1b", 0.5, 0.5, 0.5], ["N", "3d", 0.5, 0, 0]], "relaxed_in": "r²SCAN", "starting_structure": "an ordered model of a disordered alloy, made by putting other elements into a structure from the Materials Project or the Crystallography Open Database and relaxing it with the learned potential PET-OMat"}, "values": {"barrier_eV": 3.12, "path_crosses_the_crystal": "in all three directions", "hops_calculated_in_DFT": [{"between": "N2 and N2", "length_Å": 2.97, "direction": "along ⟨110⟩", "saddle_above_the_lowest_form_eV": 3.12}], "energy_above_the_lowest_form_eV": {"N1": 0.0, "N2": 0.65}, "neighbours_of_the_moving_atom": {"at_the_limiting_saddle": "1 Al at 1.75 Å and 1 Ti at 1.88 Å", "nearest_other_atom_there": "Ti at 2.31 Å", "nearest_Al_there_had_they_not_moved": "1.33 Å", "nearest_Al_when_it_is_on_its_lattice_site": "2 at 2.10 Å"}, "by_the_learned_potential_alone": {"barrier_without_size_correction_eV": 3.58, "energies_along_the_limiting_hop_without_size_correction_eV": [0.11, 1.36, 3.13, 3.58, 3.17, 1.41, 0.11], "limiting_hop_bows_by_Å": 0.2}}, "ground_state": {"method": "r²SCAN", "program": "dft", "energy_above_hull_meV_per_atom": 169, "magnetic_order": "none"}, "notes_on_the_results": {"notes": ["As the potential relaxes it in this supercell, without DFT, the vacancy is lowest at N1. It is 0.11 eV higher at N2.", "The barrier isn't corrected for the strain between the defect and its periodic copies, which is often worth 0.1 eV. The potential's correction, from a cell of 256 atoms (14.6 Å), wasn't applied, since the potential is too far from r²SCAN here.", "On the potential's vacancy and saddle, r²SCAN found forces of 0.24 eV/Å (rms). Relaxing them in r²SCAN moved atoms by up to 0.14 Å. That took 3 steps for the vacancy and 3 steps for the saddle.", "The potential's own barrier is rough, as any over 3 eV is, since a potential learns few cells that are so squeezed.", "In the supercell the potential has 3.58 eV for the saddle that limits its own easiest path, and on the same structures, with no atom moved, a second potential, PET-OMat, has 3.31 eV.", "The search follows a limited number of forms and hops, and can miss a lower path. Of 5 candidate hops, 1 was followed to a saddle."]}, "run_times": {"this_property": ["The learned potential PET-MAD, relaxations and nudged elastic bands for a vacancy's hops (63 atoms, at least 1 path, minima and saddles relaxed again with 255 atoms): 93 s on 16 vCPUs (AMD EPYC).", "The learned potential PET-MAD, finite-difference Hessian to precondition DFT's steps, 3 runs (63 atoms): 35 s to 1.7 min each on 4 vCPUs, summing to 3.7 min.", "r²SCAN single point, 10 runs (63 atoms, 5×5×5 k-mesh): 12 s to 2.0 min each on 16 vCPUs (AMD EPYC), summing to 7.8 min.", "Together these used 2.7 vCPU-hours."]}}